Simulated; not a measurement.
{"formula": "Sc3CuZn", "space_group": "Cmcm", "property": "plasma frequency and Fermi velocity", "method": {"name": "r²SCAN", "program": "The DFT code and BoltzTraP2 26.3.1", "known_error": "In our tests on 28 metals, its plasma frequencies missed the measured ones by 13% in the median and were mostly too high, most of all in the magnets Fe and FeSn, at 1.7 and 2.6 times the measured."}, "notes": ["BoltzTraP2 interpolated the bands from 4626 irreducible k-points. The sums over the Fermi surface are at 300 K, without spin–orbit coupling. The plasma frequency is Drude's, unscreened. All electrons are taken to have one mean free path λ, which isn't calculated. Correlations that make electrons heavier are left out.", "These are the figures of the magnetic order that is given, and can change much with that order.", "The remaining notes are on the crystal's structure and ground state.", "r²SCAN can give a metal moments that are too large, or that the real one lacks, and can choose the wrong order."], "structure": {"cell": {"a": 4.683, "b": 17.528, "c": 4.68}, "sites": [["Sc", "4c", 0, 0.0639, 0.25], ["Sc", "4c", 0, 0.2497, 0.25], ["Sc", "4c", 0, 0.4351, 0.25], ["Cu", "4c", 0, 0.6561, 0.25], ["Zn", "4c", 0, 0.845, 0.25]], "relaxed_in": "r²SCAN", "starting_structure": "a calculated one from the Alexandria database"}, "values": {"plasma_frequency_eV": 3.18, "rms_fermi_velocity_1e5_m_per_s": 3.39, "resistivity_times_mean_free_path_1e-16_ohm_m2": 17.8, "lowest_plasma_frequency_eV": 0.92, "highest_plasma_frequency_eV": 3.87, "resistivity_times_mean_free_path_along_best_axis_1e-16_ohm_m2": 12.3, "resistivity_times_mean_free_path_along_worst_axis_1e-16_ohm_m2": 146}, "ground_state": {"method": "r²SCAN", "program": "dft", "energy_above_hull_meV_per_atom": 43, "magnetic_order": "antiferromagnetic"}, "notes_on_the_results": {"notes": ["The plasma frequency is 3.87 eV along c, 3.83 along a and 0.92 along b, with a root mean square of 3.18. On their own k-mesh, these sums have 0.65 states per eV and atom at the Fermi level.", "The resistivity times λ is 12.3 × 10⁻¹⁶ Ω m² along c, 12.5 along a and 146 along b, with a harmonic mean of 17.8."]}, "run_times": {"this_property": ["r²SCAN single point with band energies, 27 runs (20 atoms, 280 k-points, spin-polarised): from 59 s (bands at 48 k-points) to 2.8 min (bands at 320 k-points) on 16 vCPUs (AMD EPYC), summing to 46 min.", "BoltzTraP2, band interpolation and Boltzmann transport, 5 runs (20 atoms, 34 bands): from 6 s (48 irreducible k-points) to 30 s (1,764 irreducible k-points) on 4 vCPUs (AMD EPYC), summing to 61 s.", "BoltzTraP2, band interpolation and Boltzmann transport (20 atoms, 34 bands, 4,626 irreducible k-points): 2.1 min on 32 vCPUs (AMD EPYC).", "Together these used 14 vCPU-hours."]}}